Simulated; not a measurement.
{"formula": "HgOsCl5", "space_group": "P-1", "property": "relaxed structure and formation energy", "method": {"name": "r²SCAN+rVV10", "program": "dft", "known_error": "On crystals of molecules or chains in our tests, it missed measured formation enthalpies by 0.07 eV per atom and volumes by 3% on average. Its competing phases and elements may have used any of our builds. Put on one zero, their energies agreed within 0.13 meV per atom in nine of ten, but about one magnetic run in fifty ended in another state."}, "notes": ["The values with spin–orbit coupling rest on a further run, with no atom moved and the spins started along c. All the others leave it out.", "The hull is built from a list of measured and predicted phases of these elements, in the same method. Most of those were relaxed by a learned potential and then loosely by DFT, which in a few left the potential's cell as it was.", "In our tests the cohesive energies of 22 transition metals missed by 0.4 eV per atom on average, and a compound carries its elements' errors in proportion.", "The states at the Fermi level are averaged over about 0.1 eV.", "A label such as Os1 counts that element's sites, in the structure's order.", "The formation energy is relative to solid Hg, hcp Os and Cl₂ molecules.", "Our list of phases has no other structure of this formula, so none was compared.", "Without a U, r²SCAN+rVV10 can turn an insulating oxide or halide with moments into a metal.", "r²SCAN+rVV10 can give a metal moments that are too large, or that the real one lacks, and can choose the wrong order."], "caution": "Some of these results are doubtful; see the notes after them.", "structure": {"cell": {"a": 5.653, "b": 6.575, "c": 10.89, "alpha": 76.86, "beta": 66.72, "gamma": 74.41}, "sites": [["Hg", "2i", 0.151, 0.6867, 0.5591], ["Os", "1a", 0, 0, 0], ["Os", "1d", 0.5, 0, 0], ["Cl", "2i", 0.141, 0.1613, 0.5531], ["Cl", "2i", 0.1117, 0.2549, 0.0794], ["Cl", "2i", 0.2489, 0.7337, 0.1102], ["Cl", "2i", 0.3979, -0.0124, 0.8119], ["Cl", "2i", 0.4177, 0.5106, 0.681]], "relaxed_in": "r²SCAN+rVV10", "before_relaxation": {"source": "a calculated one from the Alexandria database", "space_group": "P-1", "cell": {"a": 5.718, "b": 8.642, "c": 10.557, "alpha": 84.34, "beta": 81.48, "gamma": 89.39}, "sites": [["Hg", "2i", 0.1233, 0.6144, 0.6379], ["Os", "1a", 0, 0, 0], ["Os", "1d", 0.5, 0, 0], ["Cl", "2i", 0.1043, 0.2854, 0.5143], ["Cl", "2i", 0.2242, 0.186, 0.0827], ["Cl", "2i", 0.2259, 0.8051, 0.0998], ["Cl", "2i", 0.2997, 0.0097, 0.8175], ["Cl", "2i", 0.3531, 0.526, 0.7901]]}}, "values": {"formation_energy_eV_per_atom": -0.652, "energy_above_hull_meV_per_atom": 72, "cohesive_energy_eV_per_atom": 2.92, "band_gap_eV": 0.0, "states_at_fermi_level_per_eV_per_atom": 0.24, "unenhanced_sommerfeld_coefficient_mJ_per_K2_per_mol_of_atoms": 0.55, "density_g_per_cm3": 5.32, "volume_Å3_per_atom": 25.34, "magnetic_order": "ferromagnetic", "kind_of_order_is_decided_in_this_method": true, "net_moment_μB_per_formula_unit": 0.3, "formation_energy_with_spin_orbit_eV_per_atom": -0.658, "band_gap_with_spin_orbit_eV": 0.0, "states_at_fermi_level_with_spin_orbit_per_eV_per_atom": 0.33, "dimensions_of_bonding": 1, "is_polar": false, "nearest_neighbours_Å": {"Hg–Cl": 2.31, "Os–Cl": 2.35}, "neighbours": {"Hg": "4 Cl (2 at 2.31 to 2.32 and 2 at 3.04 to 3.09 Å, the nearest two 174° apart) [HgCl₄, with angles of 81 to 174°; 1 more Cl at 3.49 Å]", "Os1 and Os2": "6 Cl at 2.35 to 2.37 Å and 2 Os at 2.83 Å [OsCl₆ octahedron, angles 85 to 95°]", "Cl1 and Cl5": "2 Hg (1 at 2.31 to 2.32 and 1 at 3.04 to 3.09 Å) (94 to 99° apart)", "Cl2, Cl3 and Cl4": "2 Os at 2.35 to 2.37 Å (73 to 74° apart)"}, "shortest_distances_of_other_pairs_Å": {"Hg–Hg": 3.93}, "lowest_mixture_of_other_formulas": [{"formula": "OsCl4", "space_group": "Cmmm", "share_of_atoms": 0.536, "formation_energy_eV_per_atom": -0.676, "structure_is_from": "the Materials Project"}, {"formula": "HgCl2", "space_group": "Pnma", "share_of_atoms": 0.429, "formation_energy_eV_per_atom": -0.845, "structure_is_from": "the Materials Project"}, {"formula": "Os", "share_of_atoms": 0.036}], "energy_above_that_mixture_meV_per_atom": 72}, "notes_on_the_results": {"notes": ["DFT reaches this structure both by itself and after a learned potential has taken the relaxation's first steps. No distortion of lower symmetry was looked for, except any that an order of spins or orbitals brings, so the crystal may be unstable against one.", "The crystal's relaxation moved far from the starting structure.", "Through its 4 Cl, Hg shares edges with 2 Hg. Through its 6 Cl, each Os shares faces with 2 Os.", "The strongest bonds, judged by their lengths, form chains and separate HgCl₂ groups, and the shortest contact between those is Hg–Cl at 3.04 Å. That joins two of one kind of part, and not parts of different kinds.", "Its electrons could fill whole bands, but these overlap the next by at least 0.73 eV.", "Spin–orbit coupling takes its largest spin moment from 0.21 to 0.13 μB."]}, "run_times": {"relaxation_and_ground_state": ["The learned potential PET-MAD, first guess at the structure, which DFT may not use (14 atoms): 21 s on 4 vCPUs (AMD EPYC).", "r²SCAN+rVV10 single point, 16 runs: from 8 s (14 atoms, 24 k-points, spin-polarised) to 76 s (28 atoms, 32 k-points, spin-polarised, light settings) on 16 vCPUs, summing to 7.9 min.", "r²SCAN+rVV10 relaxation, 7 runs (14 atoms): from 23 s (48 k-points, spin-polarised, 5 steps) to 2.5 min (280 k-points, spin-polarised, 4 steps) on 16 vCPUs (Intel Xeon), summing to 10 min.", "r²SCAN+rVV10 single point with band energies (14 atoms, 280 k-points, bands at 334 k-points, spin-polarised): 81 s on 16 vCPUs (Intel Xeon).", "r²SCAN+rVV10 single point with density of states (14 atoms, 60 k-points, 480-point k-mesh for the density of states, spin-polarised): 58 s on 16 vCPUs (Intel Xeon).", "r²SCAN+rVV10+SOC single point with density of states (14 atoms, 60 k-points, 480-point k-mesh for the density of states): 3.7 min on 16 vCPUs (Intel Xeon).", "Together these used 6.4 vCPU-hours."]}}